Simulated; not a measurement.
{"formula": "Tl3V2Br9", "space_group": "P6_3/mmc", "property": "orbital make-up of the electronic states", "method": {"name": "r²SCAN+U+rVV10 (U = 1 eV on V), with Löwdin's projections of the states", "program": "our DFT code", "known_error": "In our tests on eleven compounds of Cr to Ni, VASP's U, which acts on other orbitals than our DFT code's, gave the d states 1 to 9 points more of the valence edge, in one made the lowest empty state another band's, and moved the d states' centre up by up to 0.4 eV and the anion's p down by up to 0.6 in the five where those were compared, while another choice of orbitals often changes a share by 10 to 60% of itself."}, "notes": ["Our DFT code projects the states on free atoms' orbitals, made orthogonal by Löwdin's method, and our own script averages over energy, so counts and shares are approximate.", "A shell's centre is the mean energy of the middle 80% of its filled states, over all its element's atoms, and its marks are the means around their 10% and 90% points. Its count includes its share of the bonds, so a formally empty shell has one too.", "Energies are from the valence-band top, and states are counted down to −17 eV. A shell may have gaps between its marks, so its centre is a mean and needn't be a level. Weight in a distant band can pull a mark far out, and the centre too.", "The U lowers the filled states of the shell that it acts on and raises the empty ones, so these figures depend on its size.", "The shares of the highest filled and the lowest empty state are means over any states that are degenerate with them. Those within 0.3 eV can differ, since a flatter band nearby can outweigh that state.", "The rest of the states lies in shells that aren't named, such as most elements' outer s, or in no orbital, as between the atoms. Most metals' empty p shells aren't projected on, so their neighbours' counts and shares take in part of that weight.", "These states are calculated without spin–orbit coupling, which would split Br 4p and Tl 6p.", "The remaining notes are on the crystal's structure and ground state.", "In our tests on five chlorides and bromides, the gap in r²SCAN with a U was up to 1.5 eV too narrow.", "r²SCAN+U+rVV10 can choose the wrong magnetic order, or give one to a crystal that really has none."], "caution": "The crystal's structure or ground state is in some doubt; see the notes after the results.", "structure": {"cell": {"a": 7.245, "c": 18.184}, "sites": [["Tl", "2b", 0, 0, 0.25], ["Tl", "4f", "1/3", "2/3", 0.0613], ["V", "4f", "1/3", "2/3", 0.6582], ["Br", "6h", 0.505, 0.01, 0.25], ["Br", "12k", 0.1676, 0.3352, 0.5859]], "relaxed_in": "r²SCAN+U+rVV10 (U = 1 eV on V)", "starting_structure": "a guess, made by putting other elements into another crystal's structure, and relaxing or resizing it with learned potentials"}, "values": {"filled_shells": {"Tl 6s": {"electrons_per_atom": 2.0, "centre_eV": -3.87, "lower_mark_eV": -4.9, "upper_mark_eV": -1.3}, "Tl 6p": {"electrons_per_atom": 0.8, "centre_eV": null, "lower_mark_eV": null, "upper_mark_eV": -1.0}, "V 3d": {"electrons_per_atom": 3.5, "centre_eV": -1.83, "lower_mark_eV": -4.2, "upper_mark_eV": -0.2}, "Br 4p": {"electrons_per_atom": 5.4, "centre_eV": -2.14, "lower_mark_eV": -3.9, "upper_mark_eV": -0.8}}, "shares_within_0.3_eV_of_the_valence_band_top_percent": {"V 3d": 55, "Br 4p": 41, "Tl 6p": 2, "Tl 6s": 2, "the rest": 1}, "shares_within_0.3_eV_of_the_conduction_band_bottom_percent": {"V 3d": 78, "Br 4p": 19, "Tl 6p": 2, "the rest": 1}, "shares_of_the_highest_filled_state_percent": {"V 3d": 56, "Br 4p": 41, "Tl 6s": 2, "Tl 6p": 1, "the rest": 1}, "shares_of_the_lowest_empty_state_percent": {"V 3d": 78, "Br 4p": 18, "Tl 6p": 1, "Tl 6s": 1, "the rest": 2}}, "ground_state": {"method": "r²SCAN+U+rVV10", "program": "our DFT code", "energy_above_hull_meV_per_atom": 0, "magnetic_order": "antiferromagnetic"}, "notes_on_the_results": {"notes": ["Part of Tl 6p lies far down, among the s bands, which pull its lower mark down to −14.5 eV, and can pull its centre too, which comes out at −4.55 eV, so neither is given as a value.", "The remaining notes are on the crystal's structure and ground state.", "The electrons with a U may settle in several states, and this is the lowest that a search found in this cell."]}, "run_times": {"this_property": ["Our DFT code, r²SCAN+U+rVV10 single point with density of states (28 atoms, 48 k-points, 243-point k-mesh for the density of states, spin-polarised): 3.5 min on 16 vCPUs (Intel Xeon)."]}}